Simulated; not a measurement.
{"formula": "Sc4RhZn2Ga", "space_group": "R-3m", "property": "orbital make-up of the electronic states", "method": {"name": "r²SCAN, with Löwdin's projections of the states", "program": "our DFT code", "known_error": "In our tests on 61 crystals, our DFT code and VASP agreed within 0.05 eV on a centre and 1 point on a share nine times in ten, but another choice of orbitals often changes a share by 10 to 60% of itself, and typically moves a centre by 0.1 eV, or by 0.3 for an early metal's d and 0.7 for a metal's p."}, "notes": ["Our DFT code projects the states on free atoms' orbitals, made orthogonal by Löwdin's method, and our own script averages over energy, so counts and shares are approximate.", "A shell's centre is the mean energy of the middle 80% of its filled states, over all its element's atoms, and its marks are the means around their 10% and 90% points. Its count includes its share of the bonds, so a formally empty shell has one too.", "In our tests against measurement (in arXiv:1505.05245 and arXiv:2007.11150), r²SCAN put the d states of Zn and Cd 1.6 to 3.2 eV too high.", "Energies are from the Fermi level, and states are counted down to −12 eV, or −17 for Sc 3d, Zn 3d, Ga 4s and Ga 4p. A shell may have gaps between its marks, so its centre is a mean and needn't be a level. Weight in a distant band can pull a mark far out, and the centre too.", "Densities of states are of both spins, and are converged to about 5%, except beside narrow peaks and in dips. Those at the Fermi level are averaged over about 0.1 eV, so beside a steep edge they take in its tail.", "The rest of the states lies in shells that aren't named, such as most elements' outer s, or in no orbital, as between the atoms. Most metals' empty p shells aren't projected on, so their neighbours' counts and shares take in part of that weight.", "The d shell of Sc is wide enough to take in part of the neighbours' states, so its weight in the filled states and at the Fermi level can be too high."], "values": {"filled_shells": {"Sc 3d": {"electrons_per_atom": 2.0, "centre_eV": -1.89, "lower_mark_eV": -4.8, "upper_mark_eV": -0.3}, "Rh 4d": {"electrons_per_atom": 8.4, "centre_eV": -2.76, "lower_mark_eV": -3.4, "upper_mark_eV": -2.0}, "Zn 3d": {"electrons_per_atom": 9.9, "centre_eV": -7.41, "lower_mark_eV": -7.5, "upper_mark_eV": -7.3}, "Ga 4s": {"electrons_per_atom": 1.3, "centre_eV": -6.6, "lower_mark_eV": -8.1, "upper_mark_eV": -4.0}, "Ga 4p": {"electrons_per_atom": 3.0, "centre_eV": -2.32, "lower_mark_eV": -5.3, "upper_mark_eV": -0.8}}, "states_at_the_fermi_level_per_eV_per_atom": 0.55, "mean_states_per_eV_per_atom_in_ranges_from_the_fermi_level": {"−1.5 to 0 eV": 0.55, "−0.3 to 0 eV": 0.58, "0 to 0.3 eV": 0.48, "0 to 1.5 eV": 0.88}, "shares_at_the_fermi_level_percent": {"Sc 3d": 68, "Ga 4p": 6, "Rh 4d": 5, "Zn 3d": 1, "the rest": 19}, "states_at_the_fermi_level_per_eV_per_atom_of_its_element": {"Sc 3d": 0.74, "Rh 4d": 0.24, "Zn 3d": 0.016, "Ga 4s": 0.01, "Ga 4p": 0.28}}, "structure": {"cell": {"a": 4.668, "c": 22.839}, "sites": [["Sc", "6c", 0, 0, 0.1222], ["Sc", "6c", 0, 0, 0.3727], ["Rh", "3a", 0, 0, 0], ["Zn", "6c", 0, 0, 0.2497], ["Ga", "3b", 0, 0, 0.5]], "relaxed_in": "r²SCAN", "starting_structure": "a calculated one from the Alexandria database"}, "ground_state": {"method": "r²SCAN", "program": "our DFT code", "energy_above_hull_meV_per_atom": 5, "magnetic_order": "none"}, "notes_on_the_results": {"notes": ["Within 1.5 eV of the Fermi level the density of states, per eV and atom and averaged over about 0.1 eV, is highest (1.52) at +1.30 eV. Within 1.5 eV of the Fermi level it is lowest (0.44) at −0.90 eV."]}, "run_times": {"this_property": ["Our DFT code, r²SCAN single point with density of states (8 atoms, 9×9×9 k-mesh, 17×17×17 k-mesh for the density of states): 25 s on 16 vCPUs (AMD EPYC)."]}}